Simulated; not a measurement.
{"formula": "ZnCl2", "space_group": "P2_1/c", "property": "electric field gradients and quadrupole couplings", "method": {"name": "r²SCAN+rVV10", "program": "dft", "known_error": "In our tests on 74 crystals, 83 quadrupole couplings of various elements lay typically 10% from the measured ones, and within 25% four times in five, though small ones can be far off."}, "notes": ["The gradients are for atoms at rest. Vzz is the tensor's principal value of largest size. A coupling is the size of eQVzz/h, for the isotope's tabulated quadrupole moment Q (Stone, IAEA, INDC(NDS)-0833, 2021). A site's number counts its element's sites in the structure's order.", "The remaining notes are on the crystal's structure and ground state.", "The gap of a halide in r²SCAN+rVV10 is typically 25 to 35% too narrow, by our tests."], "caution": "Some of these results are doubtful; see the notes after them.", "structure": {"cell": {"a": 6.449, "b": 11.085, "c": 13.63, "beta": 117.97}, "sites": [["Zn", "4e", 0.142, -0.0007, 0.311], ["Zn", "4e", 0.2668, 0.6736, 0.4321], ["Zn", "4e", 0.3554, 0.6639, 0.1855], ["Cl", "4e", 0.0247, 0.6638, 0.8733], ["Cl", "4e", 0.0377, 0.1667, 0.3744], ["Cl", "4e", 0.0454, 0.5026, 0.3774], ["Cl", "4e", 0.4551, 0.6688, 0.6211], ["Cl", "4e", 0.4564, 0.1697, 0.1258], ["Cl", "4e", 0.4638, 0.0036, 0.6246]], "relaxed_in": "r²SCAN+rVV10", "starting_structure": "a calculated one from the Materials Project"}, "values": {"sites": {"Zn1": {"Vzz_1e21_V_per_m2": 0.66, "asymmetry": 0.98, "isotope": "67Zn", "quadrupole_coupling_size_MHz": 1.95, "highest_NQR_line_MHz": 0.518}, "Zn2": {"Vzz_1e21_V_per_m2": -0.52, "asymmetry": 0.91, "isotope": "67Zn", "quadrupole_coupling_size_MHz": 1.54, "highest_NQR_line_MHz": 0.413}, "Zn3": {"Vzz_1e21_V_per_m2": 0.7, "asymmetry": 0.89, "isotope": "67Zn", "quadrupole_coupling_size_MHz": 2.07, "highest_NQR_line_MHz": 0.558}, "Cl1": {"Vzz_1e21_V_per_m2": 12.5, "asymmetry": 0.86, "Vzz_axis": "at 31° to its shortest bond (to Zn)", "isotope": "35Cl", "quadrupole_coupling_size_MHz": 24.8, "highest_NQR_line_MHz": 13.8}, "Cl2": {"Vzz_1e21_V_per_m2": -12.0, "asymmetry": 0.81, "Vzz_axis": "at 90° to its shortest bond (to Zn)", "isotope": "35Cl", "quadrupole_coupling_size_MHz": 23.7, "highest_NQR_line_MHz": 13.1}, "Cl3": {"Vzz_1e21_V_per_m2": -12.0, "asymmetry": 0.8, "Vzz_axis": "at 90° to its shortest bond (to Zn)", "isotope": "35Cl", "quadrupole_coupling_size_MHz": 23.7, "highest_NQR_line_MHz": 13.0}, "Cl4": {"Vzz_1e21_V_per_m2": -12.0, "asymmetry": 0.84, "Vzz_axis": "at 90° to its shortest bond (to Zn)", "isotope": "35Cl", "quadrupole_coupling_size_MHz": 23.7, "highest_NQR_line_MHz": 13.2}, "Cl5": {"Vzz_1e21_V_per_m2": -12.2, "asymmetry": 0.82, "Vzz_axis": "along b", "isotope": "35Cl", "quadrupole_coupling_size_MHz": 24.0, "highest_NQR_line_MHz": 13.3}, "Cl6": {"Vzz_1e21_V_per_m2": -12.0, "asymmetry": 0.86, "Vzz_axis": "at 89° to its shortest bond (to Zn)", "isotope": "35Cl", "quadrupole_coupling_size_MHz": 23.6, "highest_NQR_line_MHz": 13.2}}}, "ground_state": {"method": "r²SCAN+rVV10", "program": "dft", "energy_above_hull_meV_per_atom": 0, "magnetic_order": "none"}, "notes_on_the_results": {"notes": ["By Löwdin's projections, Cl1's p orbital along the axis of Vzz holds 1.78 electrons, and the two across it 1.94 each on average; Cl4's p orbital along the axis of Vzz holds 1.98 electrons, and the two across it 1.83 each on average; Cl5's p orbital along the axis of Vzz holds 1.98 electrons, and the two across it 1.83 each on average. These counts move charge from anions to cations, so they compare only between sites with like neighbours, and to about 0.03 electron. In our tests an imbalance of under 0.2 electron followed the gradient poorly.", "Where the asymmetry is near 1, Vzz's sign and axis say little."]}, "run_times": {"this_property": ["r²SCAN+rVV10 single point with electric field gradients (36 atoms, 54 k-points): 28 s on 16 vCPUs (Intel Xeon).", "r²SCAN+rVV10 single point (36 atoms, 54 k-points): 42 s on 16 vCPUs (Intel Xeon).", "Together these used 19 vCPU-minutes."]}}